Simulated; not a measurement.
{"formula": "Y4MgSe7", "space_group": "Cm", "property": "Seebeck coefficient against doping and temperature", "of": {"carriers": "holes"}, "method": {"name": "Boltzmann equation at a constant relaxation time, on HSE06's bands with spin–orbit coupling, as our own script fitted them to its levels and r²SCAN's", "program": "The DFT code and BoltzTraP2 26.3.1", "known_error": "In our tests on 16 doped crystals with gaps under 1 eV in r²SCAN, it missed 66 measured coefficients by 20 μV/K in the median, and nine in ten by under 70. Our checks add no k-points between the lines that a note describes, so a value can occasionally be off by several times what they show, above all where many bands cross near an edge, as in a supercell."}, "notes": ["Each mass is that of one parabolic band with as many holes and the same conductivity or Seebeck coefficient.", "The values without an axis are for grains of all orientations side by side. In so low a symmetry the axes are the conductivity's principal ones, which are found anew at each doping and temperature.", "While one sign of carrier conducts, the coefficient depends on how the relaxation time changes with energy, and not on its length. The second set of values has scattering in proportion to the density of states, which in doped crystals missed measurements by more, nearly always falling short, and sometimes had the wrong sign.", "The highest power factor is sought among the dopings of 10¹⁷ to 10²¹ per cm³ that give the coefficient the carriers' own sign, and leave the Fermi level within 0.5 eV of the gap.", "Doping only moves the Fermi level in the static crystal's bands, which is crude at 10²¹ per cm³. Phonon drag and polarons are left out, and whether the crystal can be so doped or so heated isn't calculated."], "caution": "The crystal's structure or ground state is in some doubt; see the notes after the results.", "values": {"net_doping_per_cm3": [1e+18, 1e+19, 1e+20, 1e+21], "seebeck_coefficient_microvolt_per_K": {"300 K": [441, 249, 92, 28], "600 K": [537, 340, 159, 52], "900 K": [594, 398, 209, 74]}, "seebeck_coefficient_with_scattering_by_density_of_states_microvolt_per_K": {"300 K": [386, 196, 55, -3], "600 K": [477, 281, 105, 0], "900 K": [529, 333, 146, 10]}, "seebeck_coefficient_by_axis_microvolt_per_K": {"best conducting": {"300 K": [440, 248, 89, 13], "600 K": [530, 333, 149, 26], "900 K": [580, 382, 191, 42]}, "second": {"300 K": [439, 247, 94, 43], "600 K": [542, 346, 169, 73], "900 K": [609, 413, 228, 95]}, "third": {"300 K": [451, 260, 110, 43], "600 K": [565, 369, 191, 79], "900 K": [633, 439, 252, 110]}}, "conductivity_over_relaxation_time_1e18_per_ohm_m_s": {"300 K": [0.052, 0.51, 4.5, 27], "600 K": [0.045, 0.44, 4.1, 26], "900 K": [0.039, 0.39, 3.6, 24]}, "conductivity_over_relaxation_time_by_axis_1e18_per_ohm_m_s": {"best conducting": {"300 K": [0.11, 1.0, 9.1, 39], "600 K": [0.09, 0.88, 7.9, 37], "900 K": [0.074, 0.73, 6.7, 33]}, "second": {"300 K": [0.032, 0.31, 2.7, 22], "600 K": [0.028, 0.28, 2.6, 21], "900 K": [0.025, 0.25, 2.4, 20]}, "third": {"300 K": [0.017, 0.17, 1.7, 19], "600 K": [0.017, 0.17, 1.8, 19], "900 K": [0.018, 0.18, 1.8, 18]}}, "undoped_seebeck_coefficient_microvolt_per_K": {"600 K": -36, "900 K": -56}, "undoped_seebeck_coefficient_with_scattering_by_density_of_states_microvolt_per_K": {"600 K": -69, "900 K": -147}, "undoped_seebeck_coefficient_by_axis_microvolt_per_K": {"best conducting": {"600 K": -888, "900 K": -607}, "second": {"600 K": 1112, "900 K": 822}, "third": {"600 K": -272, "900 K": -204}}, "undoped_conductivity_over_relaxation_time_1e18_per_ohm_m_s": {"600 K": 1.3e-05, "900 K": 0.0016}, "undoped_conductivity_over_relaxation_time_by_axis_1e18_per_ohm_m_s": {"best conducting": {"600 K": 1.6e-05, "900 K": 0.002}, "second": {"600 K": 1.4e-05, "900 K": 0.0015}, "third": {"600 K": 1e-05, "900 K": 0.0012}}, "undoped_carriers_of_each_sign_per_cm3": {"600 K": 140000000000000.0, "900 K": 1.9e+16}, "fermi_level_below_the_valence_band_top_eV": {"300 K": [-0.07, 0.0, 0.1, 0.39], "600 K": [-0.2, -0.07, 0.08, 0.37], "900 K": [-0.35, -0.17, 0.03, 0.35]}, "conductivity_mass_in_electron_masses": {"300 K": [0.55, 0.55, 0.63, 1.1], "600 K": [0.63, 0.63, 0.69, 1.1], "900 K": [0.72, 0.73, 0.78, 1.2]}, "seebeck_mass_in_electron_masses": {"300 K": [0.67, 0.67, 0.71, 0.94], "600 K": [0.7, 0.7, 0.72, 0.88], "900 K": [0.73, 0.73, 0.75, 0.86]}, "highest_power_factor_over_relaxation_time_1e10_W_per_m_K2_s": {"300 K": 4.2, "600 K": 10, "900 K": 17}, "doping_at_that_power_factor_per_cm3": {"300 K": 5e+19, "600 K": 1e+20, "900 K": 2e+20}, "seebeck_coefficient_at_that_power_factor_microvolt_per_K": {"300 K": 137, "600 K": 149, "900 K": 150}, "gap_of_these_bands_eV": 1.31}, "structure": {"cell": {"a": 13.087, "b": 3.947, "c": 11.987, "beta": 105.2}, "sites": [["Y", "2a", 0, 0, 0], ["Y", "2a", 0.1191, 0, 0.4373], ["Y", "2a", 0.3066, 0, 0.2003], ["Y", "2a", 0.693, 0, 0.7956], ["Mg", "2a", 0.8896, 0, 0.583], ["Se", "2a", 0.0361, 0, 0.7827], ["Se", "2a", 0.2728, 0, 0.6521], ["Se", "2a", 0.3386, 0, 0.9531], ["Se", "2a", 0.507, 0, 0.5177], ["Se", "2a", 0.6611, 0, 0.056], ["Se", "2a", 0.7492, 0, 0.3647], ["Se", "2a", 0.9657, 0, 0.2215]], "relaxed_in": "r²SCAN+rVV10", "starting_structure": "a calculated one from the Alexandria database"}, "ground_state": {"method": "r²SCAN+rVV10", "program": "dft", "energy_above_hull_meV_per_atom": 15, "magnetic_order": "none"}, "notes_on_the_results": {"notes": ["The bands are r²SCAN's, corrected by a fit to HSE06's own levels at 39 k-points. Near the edges the fit misses a point that is left out of it by about 2 meV, on average.", "The bands have a gap of 1.31 eV, against a gap of 0.96 eV in r²SCAN with spin–orbit coupling.", "Within 0.3 eV of their top, the valence bands have maxima at Γ (one valley).", "The sums count the calculated bands' states within 1.2 eV of the band edges, with BoltzTraP2's limit on the Fermi function's argument (fd._FD_XMAX) set to 60. For the second set, our script finds the mean squared velocity at each energy in bins of 0.005 meV, on up to eight randomly shifted k-meshes.", "BoltzTraP2 interpolated the bands from 1,070 k-points that symmetry leaves distinct, and misses further points near the edges by about 1 meV. The crystal's lattice planes lie up to 11.6 Å apart, so each k-point near a band edge was put on a line of 16 across the zone, at right angles to those planes. As a check, the sums were repeated with lines of half as many, and with a Fourier series that is smoother from one line to the next, each time with other random shifts. That changes the given tables of Seebeck coefficients and conductivities by 1% or less, with a coefficient's size taken as at least 86 μV/K and at most 500.", "The undoped values hang on the gap, and the coefficient above all on the assumption that electrons and holes have the same relaxation time. At 600 and 900 K they hold only for a perfect crystal, since a real one's defects can outnumber so few carriers. At 300 K so few carriers cross the gap that they aren't given.", "The remaining notes are on the crystal's structure and ground state.", "At its size, the gap in r²SCAN+rVV10 is typically 20 to 40% too narrow, by our tests, and can be under half the real one."]}, "run_times": {"this_property": ["r²SCAN single point, 2 runs (12 atoms): 13 s (36 k-points) and 32 s (120 k-points) on 4 vCPUs (AMD EPYC).", "r²SCAN single point with band energies (12 atoms, 36 k-points, bands at 98 k-points): 19 s on 16 vCPUs (AMD EPYC).", "r²SCAN single point with band energies (12 atoms, 36 k-points, bands at 31 k-points): 23 s on 4 vCPUs (AMD EPYC).", "r²SCAN+SOC single point with band energies, 7 runs (12 atoms, 36 k-points): from 19 s (bands at 16 k-points) to 86 s (bands at 76 k-points) on 16 vCPUs, summing to 5.2 min.", "Gaussian-process model of a hybrid's correction to the bands, 3 runs: 3 s each on 4 vCPUs (Intel Xeon), summing to 9 s.", "HSE06+SOC single point with band energies, 5 runs (12 atoms, 25 k-points, bands at 6 k-points, light settings): 2.3 to 3.4 min each on 32 vCPUs (Intel Xeon), summing to 13 min.", "r²SCAN+SOC single point with band energies, 9 runs (12 atoms, 36 k-points): from 84 s (bands at 92 k-points) to 3.3 min (bands at 91 k-points) on 16 vCPUs (Intel Xeon), summing to 21 min.", "BoltzTraP2, band interpolation and Boltzmann transport, 3 runs (12 atoms, 14 bands): from 23 s (546 irreducible k-points) to 38 s (1,070 irreducible k-points) on 4 vCPUs (AMD EPYC), summing to 91 s.", "BoltzTraP2, band interpolation and search for valleys (12 atoms, 14 bands, 255 irreducible k-points): 4 s on 4 vCPUs (AMD EPYC).", "Together these used 14 vCPU-hours."]}}